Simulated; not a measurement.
{"material": "amorphous SiO₂/largely crystalline HfO₂ with an oxide layer of 75% P and 25% Sr", "family": "dipole layers between amorphous silica and largely crystalline hafnia", "design": {"dopant": "Sr", "codopant": "P", "share": 75}, "added_cations_1e14_per_cm2": {"P": 5.44, "Sr": 1.81}, "method": "Learned potentials made this structure. NEP89 quenched the two films, and PET-MAD relaxed them, and then, with every mass set to 25 u, melted the middle of the stack at 5000 K, held it at 3200 K for 4.5 ps, cooled it to 1400 K in 9 ps and then to 100 K, and relaxed it. r²SCAN at 500 eV (PAW, Γ point, dipole correction) then relaxed it for up to 12 steps, towards 0.12 eV/Å. Atoms tagged 0 stayed where the potentials put them, and those tagged 2 moved as one body. The undoped stacks' and crystalline oxides' values were calculated beforehand in the DFT code, with the same PAW files. A threshold shift is the vacuum step of a blank, which is the same stack with a layer of HfO₂, less this stack's. In trials with P alone, no chain of bonds joined the silica to the hafnia in 3 of 16 cells. The shift of such a cell is that of two separate faces with the oxide between them, and not of a bonded gate stack.", "check_against_measurements": "This method missed its check: for six elements, differences between mean shifts were 0.32 V off, where 0.25 was allowed and predicting no change gives 0.44. That supports a large change's direction, and not its size. The other quantities are unchecked. No measured shift was compared for P. Measured with Sr alone, in other stacks: the most negative of five caps of unknown dose (Kirsch et al., Applied Physics Letters, 2008), whose shifts were 0.25 to 0.6 V in size (Sivasubramani et al., VLSI Symposium 2007).", "limits": "There is no silicon channel, gate metal or fixed charge, and the layer was put at the interface by hand. The potentials have no explicit long-range electrostatics. PET-MAD's energies favour large dipoles more than r²SCAN's do, so it probably exaggerates differences between layers. The slab's free faces can set its gap. The melt's height is fixed by an assumed volume for each oxide, which the added thickness mostly repeats.", "note": "This is one small glass. Its step scatters from glass to glass by 0.6 to 1.2 V, depending on the layer, so only the mean of many is a prediction. A state's shares are as the DFT code divides it among the atoms, and another division would give other shares.", "zero_of_the_shifts": "The blank only adds HfO₂ to HfO₂, which should shift nothing, yet its vacuum step lies 0.26 ± 0.05 V from that of the stack with no layer, for an unknown cause. So the zero of these shifts is unsure by about that much, and those from the blank were mostly more negative than the measured ones.", "threshold_shift_of_all_cells_V": {"mean": -0.526, "standard_error": 0.096, "cells": 126, "mean_from_the_stack_with_no_layer": -0.262}, "r2SCAN": {"vacuum_step_hafnia_less_silica_eV": 0.91, "slab_gap_eV": 3.423, "highest_filled_state_shares": {"O": 0.94, "Si": 0.0, "Hf": 0.06, "Sr": 0.0, "P": 0.0}, "lowest_empty_state_shares": {"O": 0.7, "Si": 0.29, "Hf": 0.0, "Sr": 0.01, "P": 0.0}, "threshold_shift_V": -1.364, "largest_force_left_eV_per_angstrom": 0.105, "dopants": {"P": {"effective_coordination_number": 3.94, "oxygen_bond_angstrom": 1.538, "share_of_its_oxygens_on_Si": 0.21, "share_of_its_oxygens_on_Hf": 0.62}, "Sr": {"effective_coordination_number": 4.75, "oxygen_bond_angstrom": 2.517, "share_of_its_oxygens_on_Si": 0.27, "share_of_its_oxygens_on_Hf": 0.55}}, "Si_O_Si_bridges": 44, "oxygens_on_one_Si": 8, "O_O_bonds": 0}, "structure_from_the_learned_potentials": {"cell_angstrom": [10.5, 10.5, 30.0], "elements": "O O Si Si Si O O O Si O O Si O O Si O Si O Si Si O O O O O Si O Si O O O O Si O Si Si O O Si O O O O Si O O O O O O Si O O Si O O O O O O Si O Si O Si Si O O O Si Si O O O O O O O Hf O O Hf O Hf O Hf Hf O Hf O Hf Hf O O Hf O O O Hf O O O O O O Hf O O Hf O O Hf O O Hf O Hf O Hf O Hf Hf Hf O Hf O Hf O O O Hf O O O O O O O O O Hf O O Hf O O O Sr P Sr O P P O O P O O O O O O P O O O O O P", "tags": "1110001110011001101110100001111000000010001001111010111100111110101110002211112111212211122112112221222112211121111121111221221112121211221111121111111111111111111111111", "positions_angstrom": [[4.927, 10.334, 13.293], [10.372, 1.322, 9.125], [0.795, 6.255, 10.946], [5.177, 0.056, 6.77], [10.236, 8.836, 7.156], [8.065, 0.122, 8.47], [3.578, 3.519, 12.199], [1.588, 10.254, 10.265], [7.868, 0.705, 11.609], [1.141, 4.42, 7.55], [4.697, 5.555, 5.59], [2.045, 3.354, 11.692], [1.28, 2.437, 12.81], [2.021, 5.082, 5.185], [1.091, 3.98, 5.984], [0.944, 7.791, 11.507], [4.336, 9.888, 11.814], [6.965, 6.523, 6.733], [9.435, 0.011, 9.312], [4.719, 4.114, 9.196], [1.304, 6.381, 9.416], [5.476, 10.496, 8.333], [8.018, 6.623, 9.192], [4.266, 1.364, 6.371], [8.49, 2.088, 6.741], [3.159, 6.142, 5.716], [2.283, 10.496, 5.4], [5.353, 0.985, 9.626], [1.526, 4.924, 11.601], [1.914, 2.453, 10.323], [4.164, 0.444, 10.619], [9.384, 10.019, 6.36], [2.674, 8.983, 5.914], [4.204, 9.258, 6.491], [2.622, 1.268, 6.384], [8.585, 3.684, 6.397], [8.774, 4.814, 7.577], [2.877, 6.382, 7.303], [1.47, 1.167, 9.419], [6.706, 0.15, 6.164], [2.934, 7.616, 5.032], [1.292, 8.655, 6.745], [0.635, 10.283, 12.661], [8.154, 0.487, 6.892], [1.854, 2.555, 5.805], [9.04, 10.396, 10.864], [3.159, 4.492, 9.075], [8.387, 2.209, 12.086], [5.162, 4.848, 10.574], [9.471, 7.399, 6.964], [4.94, 4.4, 12.122], [7.084, 4.106, 5.806], [7.46, 6.725, 11.861], [1.02, 1.052, 13.615], [6.66, 0.98, 10.587], [6.319, 8.141, 14.08], [10.009, 3.853, 5.551], [5.543, 4.683, 7.953], [2.97, 9.084, 12.128], [9.763, 5.897, 11.003], [8.203, 5.981, 10.67], [5.174, 5.575, 13.176], [1.434, 9.339, 11.6], [2.164, 1.002, 7.943], [6.24, 9.333, 13.036], [2.068, 5.464, 8.366], [4.101, 1.327, 15.884], [4.97, 2.504, 9.244], [8.094, 4.434, 13.301], [8.352, 6.4, 7.596], [6.032, 5.204, 6.48], [10.206, 9.215, 8.737], [9.337, 3.313, 23.324], [1.831, 10.173, 22.705], [1.545, 1.541, 21.347], [2.275, 4.527, 17.745], [6.667, 7.444, 17.492], [3.378, 6.681, 19.154], [3.274, 8.574, 23.153], [0.284, 8.146, 20.768], [7.591, 2.626, 18.58], [9.454, 6.596, 20.268], [9.915, 8.657, 24.968], [5.847, 3.841, 22.177], [1.862, 1.578, 24.63], [3.042, 1.537, 22.967], [6.84, 8.924, 18.982], [4.848, 5.593, 22.289], [7.282, 6.336, 13.834], [4.091, 3.355, 23.12], [8.648, 1.394, 23.119], [1.318, 10.027, 20.712], [8.173, 2.261, 15.413], [6.772, 4.73, 23.864], [5.879, 10.422, 22.15], [2.544, 4.961, 20.951], [9.728, 7.007, 23.082], [7.174, 7.72, 24.895], [5.899, 6.594, 23.943], [2.798, 0.181, 19.403], [9.842, 10.148, 22.828], [1.466, 3.529, 22.83], [1.942, 8.625, 24.784], [6.66, 1.938, 22.538], [5.016, 1.203, 18.682], [0.588, 6.9, 24.543], [1.685, 6.789, 22.845], [0.628, 6.181, 19.197], [3.499, 8.3, 17.964], [10.078, 5.078, 21.476], [1.854, 5.004, 24.853], [7.147, 4.37, 19.287], [1.6, 8.709, 18.32], [7.751, 10.297, 17.936], [8.559, 1.062, 19.338], [9.222, 1.824, 21.177], [8.681, 5.217, 23.085], [8.742, 5.412, 18.735], [0.292, 3.135, 21.08], [1.803, 0.578, 16.709], [1.91, 6.885, 20.608], [2.985, 5.15, 23.144], [0.474, 3.362, 24.524], [1.129, 7.349, 14.549], [8.344, 8.516, 23.49], [9.857, 1.397, 24.812], [0.324, 9.942, 17.422], [7.614, 4.474, 21.234], [7.164, 10.445, 20.483], [7.341, 10.31, 23.488], [3.6, 4.6, 19.22], [9.878, 5.188, 24.865], [10.297, 10.47, 19.33], [5.358, 8.365, 22.706], [7.473, 6.872, 22.543], [0.038, 3.231, 19.168], [3.903, 6.74, 24.205], [4.269, 10.498, 23.391], [2.375, 0.474, 14.324], [2.869, 8.588, 21.138], [0.331, 4.686, 17.774], [4.341, 1.141, 21.121], [5.33, 3.927, 20.167], [0.649, 10.247, 24.418], [6.139, 3.229, 12.323], [10.431, 6.2, 16.431], [4.404, 6.918, 16.577], [6.309, 1.47, 16.693], [7.643, 3.575, 12.155], [3.538, 7.428, 14.247], [10.325, 3.419, 16.157], [10.352, 7.27, 15.357], [9.591, 2.126, 15.859], [7.831, 4.314, 10.795], [7.936, 7.789, 20.055], [3.001, 0.346, 15.771], [9.71, 1.203, 17.108], [5.605, 8.871, 11.562], [10.109, 8.658, 16.077], [3.116, 2.631, 19.469], [10.367, 1.314, 14.71], [9.074, 7.001, 14.488], [3.851, 1.302, 19.608], [3.44, 9.362, 16.004], [6.458, 5.744, 15.66], [7.523, 10.307, 12.902], [5.607, 5.189, 17.96], [4.895, 8.99, 19.052], [5.814, 6.336, 16.904]]}, "structure_after_r2SCAN": {"cell_angstrom": [10.5, 10.5, 30.0], "elements": "O O Si Si Si O O O Si O O Si O O Si O Si O Si Si O O O O O Si O Si O O O O Si O Si Si O O Si O O O O Si O O O O O O Si O O Si O O O O O O Si O Si O Si Si O O O Si Si O O O O O O O Hf O O Hf O Hf O Hf Hf O Hf O Hf Hf O O Hf O O O Hf O O O O O O Hf O O Hf O O Hf O O Hf O Hf O Hf O Hf Hf Hf O Hf O Hf O O O Hf O O O O O O O O O Hf O O Hf O O O Sr P Sr O P P O O P O O O O O O P O O O O O P", "tags": "1110001110011001101110100001111000000010001001111010111100111110101110002211112111212211122112112221222112211121111121111221221112121211221111121111111111111111111111111", "positions_angstrom": [[4.97, 10.359, 13.302], [10.382, 1.316, 9.118], [0.803, 6.252, 10.949], [5.177, 0.056, 6.77], [10.236, 8.836, 7.156], [8.065, 0.122, 8.47], [3.599, 3.526, 12.145], [1.628, 10.232, 10.226], [7.888, 0.73, 11.603], [1.141, 4.42, 7.55], [4.697, 5.555, 5.59], [2.059, 3.341, 11.684], [1.35, 2.407, 12.805], [2.021, 5.082, 5.185], [1.091, 3.98, 5.984], [1.007, 7.788, 11.462], [4.379, 9.899, 11.831], [6.965, 6.523, 6.733], [9.439, 0.013, 9.313], [4.719, 4.11, 9.193], [1.279, 6.362, 9.401], [5.476, 10.496, 8.333], [8.029, 6.634, 9.182], [4.266, 1.364, 6.371], [8.49, 2.088, 6.741], [3.159, 6.142, 5.716], [2.283, 10.496, 5.4], [5.365, 0.99, 9.634], [1.511, 4.899, 11.576], [1.926, 2.448, 10.305], [4.19, 0.46, 10.638], [9.384, 10.019, 6.36], [2.674, 8.983, 5.914], [4.204, 9.258, 6.491], [2.622, 1.268, 6.384], [8.585, 3.684, 6.397], [8.774, 4.814, 7.577], [2.877, 6.382, 7.303], [1.479, 1.158, 9.425], [6.706, 0.15, 6.164], [2.934, 7.616, 5.032], [1.292, 8.655, 6.745], [0.702, 10.27, 12.618], [8.154, 0.487, 6.892], [1.854, 2.555, 5.805], [9.05, 10.402, 10.861], [3.161, 4.493, 9.062], [8.413, 2.239, 12.034], [5.18, 4.86, 10.545], [9.471, 7.399, 6.964], [4.954, 4.411, 12.094], [7.084, 4.106, 5.806], [7.422, 6.734, 11.837], [1.064, 1.018, 13.605], [6.687, 0.999, 10.567], [6.368, 8.167, 14.078], [10.009, 3.853, 5.551], [5.543, 4.683, 7.953], [3.028, 9.077, 12.112], [9.761, 5.954, 11.02], [8.204, 6.004, 10.672], [5.169, 5.589, 13.131], [1.498, 9.325, 11.577], [2.164, 1.002, 7.943], [6.284, 9.357, 13.042], [2.068, 5.464, 8.366], [4.016, 1.299, 16.037], [4.971, 2.502, 9.225], [8.104, 4.443, 13.271], [8.352, 6.4, 7.596], [6.032, 5.204, 6.48], [10.206, 9.215, 8.737], [9.364, 3.105, 23.199], [1.858, 9.966, 22.58], [1.675, 1.351, 21.143], [2.292, 4.353, 17.585], [6.75, 7.416, 17.331], [3.256, 6.502, 19.062], [3.3, 8.366, 23.029], [0.222, 7.952, 20.653], [7.537, 2.446, 18.469], [9.403, 6.37, 20.139], [9.942, 8.45, 24.844], [5.874, 3.641, 22.051], [1.888, 1.371, 24.505], [3.069, 1.329, 22.842], [6.887, 8.779, 18.924], [4.848, 5.39, 22.151], [7.26, 6.328, 13.832], [4.118, 3.148, 22.995], [8.675, 1.187, 22.995], [1.328, 9.801, 20.57], [8.115, 2.196, 15.239], [6.799, 4.522, 23.74], [5.905, 10.197, 22.049], [2.48, 4.652, 20.76], [9.754, 6.8, 22.958], [7.201, 7.512, 24.77], [5.926, 6.386, 23.819], [2.98, -0.152, 19.222], [9.869, 9.941, 22.704], [1.493, 3.322, 22.706], [1.969, 8.417, 24.659], [6.687, 1.744, 22.412], [5.261, 0.679, 18.592], [0.615, 6.692, 24.419], [1.712, 6.581, 22.72], [0.579, 6.02, 19.056], [3.428, 8.308, 18.145], [10.134, 4.893, 21.341], [1.881, 4.797, 24.728], [7.123, 4.21, 19.149], [1.449, 8.657, 18.315], [8.067, 10.017, 17.88], [8.549, 0.943, 19.312], [9.297, 1.687, 21.084], [8.708, 5.009, 22.96], [8.729, 5.223, 18.569], [0.4, 2.961, 20.929], [1.656, 0.495, 16.701], [1.822, 6.628, 20.531], [3.012, 4.942, 23.02], [0.5, 3.154, 24.4], [1.11, 7.27, 14.352], [8.371, 8.309, 23.365], [9.884, 1.189, 24.687], [0.132, 9.856, 17.384], [7.642, 4.309, 21.077], [7.255, 10.268, 20.413], [7.368, 10.102, 23.363], [3.594, 4.415, 19.068], [9.905, 4.98, 24.74], [10.343, 10.472, 19.301], [5.385, 8.157, 22.582], [7.497, 6.673, 22.407], [0.097, 3.089, 19.021], [3.93, 6.533, 24.08], [4.296, 10.29, 23.267], [2.389, 0.447, 14.363], [2.831, 8.335, 20.996], [0.35, 4.55, 17.64], [4.418, 0.929, 20.963], [5.328, 3.755, 20.046], [0.676, 10.039, 24.293], [6.155, 3.24, 12.278], [10.528, 6.118, 16.298], [4.389, 6.981, 16.643], [6.37, 1.208, 16.546], [7.658, 3.594, 12.124], [3.514, 7.389, 14.361], [10.243, 3.392, 15.975], [10.381, 7.186, 15.238], [9.531, 2.083, 15.713], [7.856, 4.334, 10.762], [7.873, 7.544, 19.934], [2.926, 0.31, 15.865], [9.647, 1.181, 16.956], [5.665, 8.916, 11.557], [10.142, 8.567, 15.928], [3.389, 2.32, 19.071], [10.317, 1.274, 14.573], [9.067, 6.901, 14.422], [4.04, 0.99, 19.424], [3.395, 9.337, 16.096], [6.31, 5.728, 15.566], [7.553, 10.35, 12.907], [5.608, 5.183, 17.905], [4.989, 8.584, 19.22], [5.785, 6.344, 16.866]]}, "run_times": ["melt and quench of 2 cells with the learned potential PET-MAD, 64 runs (169 atoms): 3,320 to 8,867 s each on 4 vCPUs (AMD EPYC).", "r²SCAN relaxation, 127 runs (169 atoms): 142 to 1,340 s each on 16 vCPUs (AMD EPYC, Intel Xeon).", "HSE06 single point, 4 runs (169 atoms): 420 to 1,516 s each on 16 vCPUs (AMD EPYC, Intel Xeon)."]}